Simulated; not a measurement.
{"property": "formation energy and charge levels of a defect in a 2D semiconductor or insulator", "host": "monolayer WS₂ (2H)", "formula": "WS2", "defect": "Cr on a site of W beside a vacancy on a site of S", "symbol": "Cr_W–v_S", "series": ["Atoms on a site of W, beside a vacancy on a site of S, in monolayer WS₂, with what is put in changing", "Monolayers with Cr on the site of a cation beside a vacancy on the site of an anion, with the host changing"], "method": "Plane-wave PAW DFT in our DFT code, on a free-standing monolayer that repeats only in its plane, with no symmetry and no vibrations. r²SCAN+rVV10 made 79 rough relaxations in a cell of 48 sites at one k-point, from different sites, remade bonds, random moves and net spins, and from the lowest neutral shapes among 120 relaxations in the learned potential PET-MAD and in another. r²SCAN+rVV10 relaxed the lowest few at each charge in the main cell of 108 sites at Γ, and HSE06, which has no dispersion here, relaxed the lowest few of those, and each charge's shape at the next. r²SCAN+rVV10 also tried HSE06's lowest. rev-vdW-DF2 relaxed only r²SCAN+rVV10's lowest, or failing that HSE06's. Each of these three functionals has its own lattice, which is held. Forces were brought under 0.025 eV/Å. The charges from −2 to +2 were tried. The screened hybrid is a single point on HSE06's structure. It is r²SCAN with a share of exact exchange that follows the sheet's calculated screening, from 7% at short range to 100% at long range. Spin–orbit coupling is only in the values that name it, which are single points with any moment along the normal. Each listed charge's lowest state in the main cell was tested by our DFT code's search for lower electronic states. A charged cell is corrected to a lone defect by our own form of the dielectric-slab correction (after Komsa and others, Phys. Rev. X 4, 031044), with r²SCAN+rVV10's static polarisabilities and the far atoms' potentials.", "lab_check_and_known_error": "This kind missed its lab check for levels, sites and ionisation energies, and passed it for the type of doping. The levels were measured by tunnelling in Mo and W dichalcogenides on substrates, while these sheets are free, and are themselves uncertain by 0.1 to 0.35 eV. With spin–orbit shifts added, HSE06's one-electron levels missed 21 measured depths by 0.30 eV on average (14% of the gap, against a mark of 10%), mostly by being shallower, and ordered 87% of clearly different pairs rightly. Its charge transition levels missed 12 by 0.29 eV (15%), the screened hybrid's by 0.27 (14%), and both ordered only 55% rightly. HSE06 had the measured type of doping in 24 of 26 cases, and the site, shape or spin in 10 of 14, some of them measured on thicker crystals, and two hosts' ionisation energies missed by 3% on average. Before doubtful measurements were set aside those were 25 of 29, 10 of 15 and, for three hosts, 6%. No formation energy was checked against a measurement. In r²SCAN+rVV10, and mostly in Mo and W dichalcogenides, a cell about twice as large moved formation energies and levels by 0.02 eV on average (under 1% of the mean energy or gap), though a shallow carrier's can move by 0.2. In that functional VASP repeated 49 formation energies to 0.02 eV on average (0.7% of their mean size), and 99 levels to under 0.01 eV (0.3% of the gap). In 59 cases from across this kind, a search with three times the starts found an HSE06 state that was over 0.1 eV lower (4% of a typical gap) at 10 of 195 charges, by up to 0.85 eV, though at none in a Mo or W dichalcogenide.", "definitions": "A defect counts as named while its guests stay near their sites and no other atom leaves its own by most of a bond. Other defects of the same atoms, such as swaps, weren't searched in full. Charge transition levels are thermodynamic, between the lowest shapes and spins found at each charge, and include the weakly screened energy of charging a sheet in vacuum. Of the band gaps, only the screened hybrid's and G₀W₀'s have that energy too, so a level just beyond another method's edge (a negative depth) can be inside a free sheet's gap. The screened hybrid's depths can be a few tenths of an eV too large, as its gap is mostly wider than G₀W₀'s and lacks spin–orbit coupling. A substrate or a dielectric would narrow the gap, and make donors and acceptors shallower. A carrier spreads over the cell if its mean weight on the outer half of the atoms is over 60% of that on all. A charge that is only such a carrier isn't counted, and a method that doesn't hold a charge has no value for its levels. A defect that is positive at mid-gap acts as a donor, and one that is negative as an acceptor, while a neutral one may still be a deep trap. There two charges are given where a level lies within 0.1 eV, and a neutral defect's spread carrier counts as given up. The screening length is 2π times the in-plane polarisability. One-electron levels are Kohn–Sham eigenvalues above that method's valence band, aligned by the far atoms with no charge correction. They're among the ten bands on either side of the last filled one, less those that spread over the cell. Without spin or spin–orbit coupling each holds two electrons. HSE06's solid reservoirs have r²SCAN+rVV10's cells, which are scaled to its own minimum unless they hold layers, chains or molecules. In a limit that is rich in one of the host's elements, the monolayer sets the other's, and no further compound is considered. A method in which the monolayer is unstable against its elements has no such limits. Heights count from the bent sheet, and nearest atoms are in Å from the defect's middle, with z along the normal. Moments are Hirshfeld's. A small v is a vacancy.", "notes": ["The functionals differ over magnetic metals, and HSE06 suits them least, so formation energies from metallic Cr are less sure, though the levels don't rest on that. In HSE06, r²SCAN+rVV10 and rev-vdW-DF2 that metal has 3.2, 2.4 and 0.7 μB, and a cohesion of 2.8, 3.7 and 4.3 eV an atom.", "Cr_W–v_S(+1) has another spin within 0.05 eV in HSE06, so its spin is undecided.", "Cr_W–v_S(+1) has opposed moments in HSE06, which favours them, so it may be a broken-symmetry stand-in for the true spin state. Its largest moment is 2.6 μB there, and 2.1 in r²SCAN+rVV10.", "Cr_W–v_S(0) is counted, in r²SCAN+rVV10 and the runs that start from it, with a net spin of 0 μB.", "Cr_W–v_S(0) has another spin within 0.05 eV in HSE06, so its spin is undecided.", "Cr_W–v_S(0) ended with other moments in rev-vdW-DF2 than it started with.", "Cr_W–v_S(-1) has opposed moments in HSE06, which favours them, so it may be a broken-symmetry stand-in for the true spin state. Its largest moment is 2.3 μB there, and 1.7 in r²SCAN+rVV10.", "In r²SCAN+rVV10 the level to the charge +2 lies well inside the valence band, and isn't listed."], "host_values": {"lattice_constants_Å": {"HSE06": [3.159], "r²SCAN+rVV10": [3.17], "rev-vdW-DF2": [3.173]}, "bonds_in_HSE06_Å": {"W–S": [2.4]}, "band_gap_eV": {"HSE06": 2.36, "screened hybrid": 2.93, "r²SCAN+rVV10": 1.97, "rev-vdW-DF2": 1.86, "r²SCAN+rVV10 with spin–orbit coupling": 1.71, "G₀W₀ from r²SCAN, on HSE06's structure": 2.7}, "valence_band_from_the_vacuum_eV": {"HSE06": -6.11, "screened hybrid": -6.43, "r²SCAN+rVV10": -5.95, "rev-vdW-DF2": -5.93, "r²SCAN+rVV10 with spin–orbit coupling": -5.72}, "static_screening_length_in_r²SCAN+rVV10_Å": 37.7, "formation_energy_eV_per_formula_unit": {"HSE06": -2.74, "r²SCAN+rVV10": -2.55, "rev-vdW-DF2": -2.49}}, "formation_energy_when_neutral_eV": {"caution": "Some of these results are doubtful; see the notes after them.", "from bcc Cr, bcc W and α-S": {"HSE06": 4.29, "r²SCAN+rVV10": 3.82, "rev-vdW-DF2": 3.47}, "on the two limits": "They are lower bounds, since a guest's own compounds with the host's elements may form first, which can raise them by several eV.", "W-rich, with Cr from bcc Cr": {"HSE06": 2.92, "r²SCAN+rVV10": 2.54, "rev-vdW-DF2": 2.23}, "S-rich, with Cr from bcc Cr": {"HSE06": 1.55, "r²SCAN+rVV10": 1.27, "rev-vdW-DF2": 0.98}, "notes_on_the_results": {"caution": ["At the charge 0, r²SCAN+rVV10 has another shape or spin than HSE06, and rev-vdW-DF2 starts from that."]}}, "energy_to_part_it_into_its_two_neutral_defects_eV": {"HSE06": 0.4, "r²SCAN+rVV10": 0.16, "rev-vdW-DF2": 0.04}, "charge_with_the_Fermi_level_at_mid_gap": {"HSE06": "0 or -1", "screened hybrid": "0 or -1", "r²SCAN+rVV10": "0 or -1", "rev-vdW-DF2": "0"}, "charges_stable_within_the_gap": {"HSE06": [0, -1], "screened hybrid": [1, 0, -1]}, "charge_transition_levels": [{"transition": "(+1/0)", "caution": "Some of these results are doubtful; see the notes after them.", "from_the_vacuum_eV": {"HSE06": -6.11, "screened hybrid": -6.13, "r²SCAN+rVV10": -6.17, "r²SCAN+rVV10 with spin–orbit coupling": -6.15}, "above_the_valence_band_eV": {"HSE06": 0.0, "screened hybrid": 0.3, "r²SCAN+rVV10": -0.22, "r²SCAN+rVV10 with spin–orbit coupling": -0.43}, "below_the_conduction_band_eV": {"HSE06": 2.36, "screened hybrid": 2.63, "r²SCAN+rVV10": 2.19, "r²SCAN+rVV10 with spin–orbit coupling": 2.14}, "notes_on_the_results": {"caution": ["At the charge 0, r²SCAN+rVV10 has another shape or spin than HSE06, and rev-vdW-DF2 starts from that."]}}, {"transition": "(0/-1)", "caution": "Some of these results are doubtful; see the notes after them.", "from_the_vacuum_eV": {"HSE06": -4.93, "screened hybrid": -5.0, "r²SCAN+rVV10": -4.93, "rev-vdW-DF2": -4.79, "r²SCAN+rVV10 with spin–orbit coupling": -4.92}, "above_the_valence_band_eV": {"HSE06": 1.18, "screened hybrid": 1.43, "r²SCAN+rVV10": 1.02, "rev-vdW-DF2": 1.14, "r²SCAN+rVV10 with spin–orbit coupling": 0.8}, "below_the_conduction_band_eV": {"HSE06": 1.18, "screened hybrid": 1.5, "r²SCAN+rVV10": 0.96, "rev-vdW-DF2": 0.73, "r²SCAN+rVV10 with spin–orbit coupling": 0.91}, "notes_on_the_results": {"caution": ["At the charge 0, r²SCAN+rVV10 has another shape or spin than HSE06, and rev-vdW-DF2 starts from that."]}}, {"transition": "(-1/-2)", "from_the_vacuum_eV": {"HSE06": -3.36, "screened hybrid": -3.31, "r²SCAN+rVV10": -3.26, "rev-vdW-DF2": -3.18, "r²SCAN+rVV10 with spin–orbit coupling": -3.26}, "above_the_valence_band_eV": {"HSE06": 2.75, "screened hybrid": 3.12, "r²SCAN+rVV10": 2.7, "rev-vdW-DF2": 2.75, "r²SCAN+rVV10 with spin–orbit coupling": 2.46}, "below_the_conduction_band_eV": {"HSE06": -0.39, "screened hybrid": -0.2, "r²SCAN+rVV10": -0.72, "rev-vdW-DF2": -0.88, "r²SCAN+rVV10 with spin–orbit coupling": -0.75}}], "agreement_of_the_methods": "HSE06, r²SCAN+rVV10 and rev-vdW-DF2 agree on the sign of the formation energy from the elements, and span 0.82 eV, or 19% of the largest. HSE06, screened hybrid, r²SCAN+rVV10 and rev-vdW-DF2 agree on its charge at mid-gap, though a level lies close to there. From the vacuum, the 3 functionals' (+1/0) levels span 0.06 eV, or 3% of HSE06's gap. From the vacuum, the 4 functionals' (0/-1) levels span 0.21 eV, or 9% of HSE06's gap. From the vacuum, the 4 functionals' (-1/-2) levels span 0.18 eV, or 8% of HSE06's gap.", "states": [{"charge": 1, "method": "HSE06", "net_spin_μB": 1, "structure": "One Cr lies 0.16 Å along the normal and 0.22 Å sideways from a site of W, with 5 S at 2.30 (×3) and 2.34 (×2) Å and 6 W at 2.99 (×2), 3.17 (×2) and 3.43 (×2) Å. A site of S is empty, and around it W–W is 3.20 Å, against 3.16 Å in the perfect sheet. The two sites are 2.40 Å apart.", "largest_moments_μB": ["Cr 2.57", "W -0.40", "W -0.40", "W -0.09", "W -0.09", "W -0.08", "W -0.08"], "Bader_charges_e": ["Cr +1.16"], "one_electron_levels_in_the_gap_eV": {"HSE06": ["0.73: up, empty, 65% on W, 30% on S, 5% on Cr", "1.35: up, empty, 50% on W, 37% on S, 13% on Cr", "1.76: up, empty, 59% on W, 31% on S, 10% on Cr", "2.07: up, empty, 66% on W, 32% on S", "2.18: up, empty, 38% on W, 35% on S, 27% on Cr", "0.77: down, empty, 49% on W, 41% on S, 10% on Cr", "1.50: down, empty, 67% on W, 29% on S", "2.28: down, empty, 50% on W, 36% on S, 15% on Cr"], "r²SCAN+rVV10 with spin–orbit coupling": ["0.09: empty", "0.19: empty", "0.81: empty", "0.97: empty", "1.21: empty", "1.41: empty", "1.47: empty", "1.55: empty"]}, "charge_correction_eV": 0.78, "nearest_atoms": ["Cr 0.00 -1.02 -0.21", "S 0.00 0.95 -1.39", "S -1.54 -1.66 1.43", "S 1.54 -1.66 1.43", "S 1.63 -1.77 -1.66", "S -1.63 -1.77 -1.66", "W -1.60 2.01 -0.08", "W 1.60 2.01 -0.08", "W 1.59 -3.55 -0.05", "W -1.59 -3.55 -0.05", "S 3.09 1.02 1.50", "S -3.09 1.02 1.50", "S -1.56 3.74 1.54", "S 1.56 3.74 1.54", "W 3.16 -0.80 -0.07", "W -3.16 -0.80 -0.07", "S 0.00 -4.47 -1.59"], "next_states_found": [{"higher_by_eV": {"HSE06": 0.03}, "net_spin_μB": 3, "structure": "One Cr lies 0.17 Å along the normal and 0.25 Å sideways from a site of W, with 5 S at 2.28, 2.32 (×3) and 2.36 Å and 6 W at 2.95, 2.99, 3.13, 3.23, 3.42 and 3.49 Å. A site of S is empty, and around it W–W is 3.14 Å, against 3.16 Å in the perfect sheet. The two sites are 2.40 Å apart."}, {"higher_by_eV": {"HSE06": 0.46}, "net_spin_μB": 5, "structure": "One Cr lies 0.18 Å along the normal and 0.31 Å sideways from a site of W, with 5 S at 2.30 (×2) and 2.35 (×3) Å and 6 W at 2.92 (×2), 3.23 (×2) and 3.53 (×2) Å. A site of S is empty, and around it W–W is 3.19 Å, against 3.16 Å in the perfect sheet. The two sites are 2.40 Å apart."}]}, {"charge": 0, "method": "HSE06", "net_spin_μB": 2, "structure": "One Cr lies 0.15 Å along the normal and 0.21 Å sideways from a site of W, with 5 S at 2.30 (×3) and 2.33 (×2) Å and 6 W at 2.99 (×2), 3.17 (×2) and 3.39 (×2) Å. A site of S is empty, and around it W–W is 3.12 Å, against 3.16 Å in the perfect sheet. The two sites are 2.40 Å apart.", "largest_moments_μB": ["Cr 2.53", "W -0.13", "W -0.13", "W -0.10", "W -0.10", "W 0.06", "W 0.06"], "Bader_charges_e": ["Cr +1.17"], "one_electron_levels_in_the_gap_eV": {"HSE06": ["0.06: up, filled, 62% on W, 35% on S", "1.43: up, empty, 53% on W, 36% on S, 11% on Cr", "1.93: up, empty, 59% on W, 29% on S, 11% on Cr", "2.19: up, empty, 63% on W, 32% on S, 6% on Cr", "2.34: up, empty, 38% on W, 36% on S, 26% on Cr", "0.08: down, filled, 57% on W, 38% on S, 5% on Cr", "0.18: down, filled, 63% on W, 33% on S", "1.22: down, empty, 55% on W, 36% on S, 9% on Cr", "2.13: down, empty, 71% on W, 25% on S"], "r²SCAN+rVV10 with spin–orbit coupling": ["0.46: empty", "1.16: empty", "1.23: empty", "1.50: empty", "1.60: empty"]}, "nearest_atoms": ["Cr 0.00 -1.02 -0.21", "S 0.00 0.92 -1.45", "S 1.53 -1.65 1.43", "S -1.53 -1.65 1.43", "S 1.62 -1.76 -1.66", "S -1.62 -1.76 -1.66", "W -1.56 1.98 -0.10", "W 1.56 1.98 -0.10", "W 1.59 -3.55 -0.06", "W -1.59 -3.55 -0.06", "S 3.07 1.03 1.49", "S -3.07 1.03 1.49", "S -1.54 3.72 1.52", "S 1.54 3.72 1.52", "W 3.15 -0.79 -0.07", "W -3.16 -0.79 -0.07"], "next_states_found": [{"higher_by_eV": {"HSE06": 0.03}, "net_spin_μB": 0, "structure": "One Cr lies 0.12 Å along the normal and 0.08 Å sideways from a site of W, with 5 S at 2.31 (×3) and 2.34 (×2) Å and 6 W at 3.09 (×2), 3.14 (×2) and 3.22 (×2) Å. A site of S is empty, and around it W–W is 3.09 Å, against 3.16 Å in the perfect sheet. The two sites are 2.40 Å apart. Its moments are opposed (a broken-symmetry state), so this isn't a true gap between multiplets."}, {"higher_by_eV": {"HSE06": 0.56}, "net_spin_μB": 4, "structure": "One Cr lies 0.17 Å along the normal and 0.30 Å sideways from a site of W, with 5 S at 2.28, 2.31 (×2), 2.33 and 2.38 Å and 6 W at 2.91, 2.96, 3.12, 3.29, 3.42 and 3.54 Å. A site of S is empty, and around it W–W is 3.17 Å, against 3.16 Å in the perfect sheet. The two sites are 2.40 Å apart."}]}, {"charge": -1, "method": "HSE06", "net_spin_μB": 1, "structure": "One Cr lies 0.14 Å along the normal and 0.08 Å sideways from a site of W, with 5 S at 2.30 (×3) and 2.33 (×2) Å and 6 W at 3.08 (×2), 3.15 (×2) and 3.19 (×2) Å. A site of S is empty, and around it W–W is 2.97 Å, against 3.16 Å in the perfect sheet. The two sites are 2.40 Å apart.", "largest_moments_μB": ["Cr 2.26", "W -0.16", "W -0.16", "W -0.13", "W -0.13", "W -0.11", "W -0.11"], "Bader_charges_e": ["Cr +1.15"], "one_electron_levels_in_the_gap_eV": {"HSE06": ["0.50: up, filled, 64% on W, 30% on S, 6% on Cr", "1.85: up, empty, 49% on W, 35% on S, 15% on Cr", "2.20: up, empty, 63% on W, 25% on S, 12% on Cr", "0.19: down, filled, 59% on W, 36% on S, 5% on Cr", "0.27: down, filled, 60% on W, 32% on S, 7% on Cr", "0.41: down, filled, 50% on W, 35% on S, 16% on Cr"], "r²SCAN+rVV10 with spin–orbit coupling": ["0.02: filled", "0.12: filled", "0.15: filled", "0.39: filled", "1.36: empty", "1.62: empty", "1.68: empty"]}, "charge_correction_eV": 0.8, "nearest_atoms": ["Cr 0.00 -0.95 -0.20", "S -1.50 -1.70 1.43", "S 1.50 -1.70 1.43", "S 1.59 -1.80 -1.64", "S -1.59 -1.80 -1.64", "S 0.00 0.86 -1.63", "W -1.49 1.87 -0.11", "W 1.49 1.87 -0.11", "S -3.04 0.96 1.49", "S 3.04 0.96 1.49", "S -1.51 3.63 1.51", "S 1.51 3.63 1.51", "W 1.58 -3.60 -0.05", "W -1.58 -3.60 -0.05", "W 3.14 -0.85 -0.06", "W -3.14 -0.86 -0.06"], "next_states_found": [{"higher_by_eV": {"HSE06": 0.38}, "net_spin_μB": 3, "structure": "One Cr lies 0.14 Å along the normal and 0.25 Å sideways from a site of W, with 5 S at 2.31 (×3) and 2.33 (×2) Å and 6 W at 2.96 (×2), 3.20 (×2) and 3.41 (×2) Å. A site of S is empty, and around it W–W is 3.20 Å, against 3.16 Å in the perfect sheet. The two sites are 2.40 Å apart."}]}, {"charge": -2, "method": "HSE06", "net_spin_μB": 2, "structure": "One Cr lies 0.13 Å along the normal and 0.15 Å sideways from a site of W, with 5 S at 2.31 (×2) and 2.34 (×3) Å and 6 W at 3.03 (×2), 3.17 (×2) and 3.25 (×2) Å. A site of S is empty, and around it W–W is 3.03 Å, against 3.16 Å in the perfect sheet. The two sites are 2.40 Å apart.", "largest_moments_μB": ["Cr 2.46", "W -0.13", "W -0.13", "S -0.10", "W -0.09", "W -0.09", "W 0.08"], "Bader_charges_e": ["Cr +1.18"], "one_electron_levels_in_the_gap_eV": {"HSE06": ["0.61: up, filled, 62% on W, 29% on S, 8% on Cr", "1.37: up, filled, 52% on W, 36% on S, 12% on Cr", "0.19: down, filled, 65% on W, 30% on S, 5% on Cr", "0.48: down, filled, 59% on W, 34% on S, 6% on Cr", "0.58: down, filled, 58% on W, 35% on S, 8% on Cr", "0.81: down, filled, 52% on W, 35% on S, 13% on Cr"], "r²SCAN+rVV10 with spin–orbit coupling": ["0.01: filled", "0.28: filled", "0.36: filled", "0.52: filled", "0.61: filled", "1.30: filled"]}, "charge_correction_eV": 3.18, "nearest_atoms": ["Cr 0.00 -0.99 -0.20", "S -1.53 -1.67 1.44", "S 1.53 -1.67 1.44", "S 1.61 -1.78 -1.65", "S -1.61 -1.78 -1.65", "S 0.00 0.87 -1.61", "W -1.52 1.89 -0.12", "W 1.52 1.89 -0.12", "W 1.60 -3.56 -0.05", "W -1.60 -3.56 -0.05", "S 3.06 1.00 1.49", "S -3.06 1.00 1.48", "S 1.52 3.65 1.50", "S -1.52 3.65 1.50", "W 3.17 -0.81 -0.07", "W -3.17 -0.81 -0.07"], "next_states_found": [{"higher_by_eV": {"HSE06": 0.6}, "net_spin_μB": 4, "structure": "One Cr lies 0.15 Å along the normal and 0.30 Å sideways from a site of W, with 5 S at 2.29, 2.31 (×3) and 2.36 Å and 6 W at 2.92, 2.96, 3.13, 3.30, 3.38 and 3.59 Å. A site of S is empty, and around it W–W is 3.33 Å, against 3.16 Å in the perfect sheet. The two sites are 2.40 Å apart."}]}], "lowest_neutral_shapes_of_the_search": [{"method": "r²SCAN+rVV10, roughly, in the small cell", "above_the_lowest_eV": 0.0, "net_spin_μB": 0, "structure": "One Cr lies 0.10 Å along the normal from a site of W, with 5 S at 2.29, 2.31 (×2) and 2.33 (×2) Å and 6 W at 3.12 (×2), 3.15 (×2) and 3.19 (×2) Å. A site of S is empty, and around it W–W is 3.09 Å, against 3.17 Å in the perfect sheet. The two sites are 2.40 Å apart."}, {"method": "r²SCAN+rVV10, roughly, in the small cell", "above_the_lowest_eV": 0.67, "net_spin_μB": 4, "structure": "One Cr lies 0.15 Å along the normal and 0.30 Å sideways from a site of W, with 5 S at 2.27, 2.30 (×2), 2.33 and 2.38 Å and 6 W at 2.91, 2.97, 3.12, 3.29, 3.43 and 3.54 Å. A site of S is empty, and around it W–W is 3.20 Å, against 3.17 Å in the perfect sheet. The two sites are 2.40 Å apart."}], "run_times": ["r²SCAN+rVV10 single point in our DFT code (48 atoms): 13 s on 4 vCPUs (AMD EPYC).", "r²SCAN+rVV10 rough relaxations of the search, up to eight in turn, in our DFT code, 21 runs (47 atoms): 41 to 1,747 s each on 4 vCPUs (AMD EPYC, Intel Xeon).", "relaxations with a learned potential, and not DFT (47 atoms): 8 s on one shared H100.", "relaxations with the learned potential PET-MAD, and not DFT (47 atoms): 84 s on 16 vCPUs (AMD EPYC).", "r²SCAN+rVV10 single point in our DFT code, 6 runs (107 to 108 atoms): 21 to 99 s each on 16 vCPUs (AMD EPYC, Intel Xeon).", "r²SCAN+rVV10 relaxation in our DFT code, 12 runs (107 atoms): 72 to 363 s each on 16 vCPUs (AMD EPYC, Intel Xeon).", "HSE06 single point in our DFT code (108 atoms): 15 s on one H200.", "HSE06 relaxation in our DFT code, 11 runs (107 atoms): 14 to 22 s each on one H200.", "HSE06 search for a lower electronic state in our DFT code, 4 runs (107 atoms): 31 to 37 s each on one H200.", "r²SCAN+rVV10 search for a lower electronic state in our DFT code, 4 runs (107 atoms): 151 to 274 s each on 16 vCPUs (AMD EPYC, Intel Xeon).", "screened hybrid single point in our DFT code (108 atoms): 20 s on one H200.", "screened hybrid single point with a search for a lower electronic state in our DFT code, 4 runs (107 atoms): 60 to 70 s each on one H200.", "rev-vdW-DF2 single point in our DFT code (108 atoms): 19 s on 16 vCPUs (AMD EPYC).", "rev-vdW-DF2 relaxation with a search for a lower electronic state in our DFT code, 4 runs (107 atoms): 88 to 277 s each on 16 vCPUs (AMD EPYC, Intel Xeon).", "r²SCAN+rVV10 spin–orbit single point in our DFT code (108 atoms): 9 s on one H200.", "r²SCAN+rVV10 spin–orbit single point with a search for a lower electronic state in our DFT code, 4 runs (107 atoms): 24 to 29 s each on one H200."]}